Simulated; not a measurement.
{"formula": "CaEu3V4O12", "space_group": "Pm", "property": "Bader charges", "method": {"name": "r²SCAN+U (U = 1 eV on V), with Bader's analysis of the density", "program": "our DFT code", "known_error": "In our tests on over 100 crystals, our DFT code's and VASP's mean charges of an element differed by 0.01 e in the median, and by about 0.3 e at most, in perchlorates, where our DFT code's match a calculation with all the electrons."}, "notes": ["Sites are numbered by element in the order of the structure's list, and are given only where an element's atoms differ by 0.05 e or more.", "A Bader charge is not an oxidation state: in a salt it's usually smaller, and in an alloy it also counts how the atoms share the space.", "Our own script averages the atoms' charges, and gives any maximum of the density on a bond between two like atoms of a non-metal or metalloid to those atoms.", "Electrons between the atoms, as in an electride, count as an atom's unless the density has a maximum there.", "The remaining notes are on the crystal's structure and ground state.", "r²SCAN can make the volume of a compound of divalent Eu 5% too small. It also binds trivalent Eu too weakly, by about 0.6 eV for each Eu atom beyond its usual error, in our test against measurement.", "r²SCAN+U can choose the wrong magnetic order, or give one to a crystal that really has none."], "caution": "The crystal's structure or ground state is in some doubt; see the notes after the results.", "values": {"mean_charges_e": {"Ca": 1.61, "Eu": 1.88, "V": 2.11, "O": -1.31}, "charges_of_unlike_sites_e": {"V1": 2.06, "V2": 2.15}, "mean_basin_volumes_Å3": {"Ca": 11.5, "Eu": 15.2, "V": 7.0, "O": 11.7}}, "structure": {"cell": {"a": 5.399, "b": 7.746, "c": 5.396, "beta": 90.28}, "sites": [["Ca", "1a", -0.0045, 0, -0.0043], ["Eu", "1a", 0.4897, 0, 0.4897], ["Eu", "1b", 0.4973, 0.5, 0.4338], ["Eu", "1b", 0.9887, 0.5, 0.9349], ["V", "2c", 0.4921, 0.2474, 0.9626], ["V", "2c", 0.993, 0.2475, 0.4625], ["O", "1a", 0.5603, 0, 0.954], ["O", "1a", 0.929, 0, 0.4391], ["O", "1b", 0.0559, 0.5, 0.4782], ["O", "1b", 0.4313, 0.5, 0.9682], ["O", "2c", 0.1956, 0.2143, 0.7403], ["O", "2c", 0.283, 0.2213, 0.2449], ["O", "2c", 0.7009, 0.2797, 0.6787], ["O", "2c", 0.7853, 0.2838, 0.1864]], "relaxed_in": "r²SCAN+U (U = 1 eV on V)", "starting_structure": "a guess, made by putting other elements into another crystal's structure, and relaxing or resizing it with learned potentials"}, "ground_state": {"method": "r²SCAN+U", "program": "our DFT code", "energy_above_hull_meV_per_atom": 0, "magnetic_order": "ferrimagnetic", "kind_of_order_is_decided_in_this_method": false}, "notes_on_the_results": {"notes": ["The remaining notes are on the crystal's structure and ground state.", "Its Eu has a moment of about 6 μB, which marks it as trivalent, or nearly so. The real trivalent ion has no moment in its ground state, since its orbital moment, which is left out here, cancels its spin. r²SCAN+U also puts its one empty majority-spin 4f level at or just above the Fermi level, which closes any real gap or makes it far too narrow.", "The magnetic order is undecided, since the lowest states are too close to rank with confidence.", "r²SCAN puts europium's filled 4f states too high, which often closes a gap, and then makes its magnetic order unreliable. In that functional the crystal's electrons nearly fill whole bands, so the real one may well be a semiconductor."]}, "run_times": {"this_property": ["Our DFT code, r²SCAN+U single point with Bader charges (20 atoms, 392 k-points, spin-polarised): 25 min on 32 vCPUs (Intel Xeon)."]}}